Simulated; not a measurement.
{"formula": "TbRh3B", "space_group": "Pm-3m", "property": "electric field gradients and quadrupole couplings", "method": {"name": "r²SCAN", "program": "our DFT code", "known_error": "In our tests on 74 crystals, none a known magnet or with a U, 83 quadrupole couplings lay typically 10% from the measured ones, but small ones can be far off, and in four salts with nearly degenerate d orbitals Fe's Mössbauer splittings were mostly 1.6 to 3 times too large."}, "notes": ["The gradients are for atoms at rest. Vzz is the tensor's principal value of largest size.", "The gradients are those of the magnetic state, whose order, uneven filling of the orbitals or slight distortion can give a site a gradient or an asymmetry that the structure's symmetry forbids. Where it makes a site's atoms differ, the largest is given.", "In our tests on five metals of lanthanides with 4f in the core, each relaxed in both codes, our DFT code's and VASP's gradients at atoms other than the lanthanide and Pt differed by up to a quarter, and small ones and their asymmetries by more.", "The remaining notes are on the crystal's structure and ground state.", "Tb is calculated as trivalent, with its 4f electrons held in the core, so their moment and levels are left out. Its PAW file is pslibrary's, regenerated with an added f projector that was set by agreement with VASP."], "caution": "The crystal's structure or ground state is in some doubt; see the notes after the results.", "values": {"sites": {"Tb": {"Vzz_1e21_V_per_m2": 0.0}, "Rh": {"Vzz_1e21_V_per_m2": -3.95, "asymmetry": 0.0, "Vzz_axis": "along ⟨100⟩ (towards a neighbouring B)"}, "B": {"Vzz_1e21_V_per_m2": 0.0}}}, "structure": {"cell": {"a": 4.175}, "sites": [["Tb", "1a", 0, 0, 0], ["Rh", "3c", 0, 0.5, 0.5], ["B", "1b", 0.5, 0.5, 0.5]], "relaxed_in": "r²SCAN", "starting_structure": "a measured one from the Crystallography Open Database"}, "ground_state": {"method": "r²SCAN", "program": "our DFT code", "energy_above_hull_meV_per_atom": 0, "magnetic_order_without_4f_moments": "ferromagnetic", "kind_of_order_is_decided_in_this_method": false}, "notes_on_the_results": {"notes": ["Among the atoms of Rh, Vzz lies along 3 different directions.", "By Löwdin's projections, Rh's d orbitals hold 8.29 electrons, and dxy + dx²−y² − (dxz + dyz)/2 − dz² is +0.37, with z along the axis of Vzz. These counts move charge from anions to cations, so they compare only between sites with like neighbours, and to about 0.03 electron. A positive imbalance makes Vzz more positive, but uneven p orbitals, which aren't counted, often outweigh it.", "The remaining notes are on the crystal's structure and ground state.", "The magnetic order is undecided, since the lowest states are too close to rank with confidence. DFT often gives a metal weak moments, outside its 4f shells, that the real one lacks, so this one's may not be real."]}, "run_times": {"this_property": ["Our DFT code, r²SCAN single point with electric field gradients, 2 runs (5 atoms, spin-polarised): 35 s (2,916 k-points) and 54 s (5,488 k-points) on 4 vCPUs (AMD EPYC).", "Our DFT code, r²SCAN single point (5 atoms, 1,372 k-points, spin-polarised): 24 s on 4 vCPUs (AMD EPYC).", "Together these used 7.5 vCPU-minutes."]}}